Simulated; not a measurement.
{"case": "As in place of N at the interface of In₀.₂₅Ga₀.₇₅N on GaN(0001)", "method": "The results below are calculated by density functional theory, and not measured. Each follows the name of its functional. The learned potential PET-MAD relaxed 95 starting structures. From its lowest, r²SCAN in our DFT code (PAW, 500 eV, Gaussian smearing of 0.1 eV) relaxed 9 to 0.02 eV/Å on a shifted 4×4 k-mesh, and gave the listed sites' values on 8×8. The cell keeps the clean superlattice's size. HSE06, also in our DFT code, ran on the whole cell at r²SCAN's structures. Its value is its difference from r²SCAN on 4×4, added to r²SCAN's. Taking that on 3×3 instead moves the energies and shifts that are given by up to 0.01 eV. Band edges are the bulk crystal's in the same functional, placed in the cell by the potential at its atoms. For the lower density, only each region's lowest site, and any undistorted rival of a distorted one, were relaxed again by r²SCAN in a wider cell, with spin where they had it and values on 3×3. The meshes leave a change of under about 0.03 eV between the densities unresolved. A site has spin only where a moment is given. Nothing has spin–orbit coupling.", "check_against_measurements": "Eight partition energies, of B, P and As between Si or Ge and SiGe and of Be and Zn at junctions on GaAs and InP, were compared with values worked out from measured concentrations, after scaling to the measured alloy where that differed. r²SCAN had the preferred side right in all eight and missed them by 0.05 eV (root mean square), and HSE06 by 0.07 eV, against 0.12 eV for guessing no preference. Arsenic was tested only against Ge, and the values on Si are means over two ordered alloys, of which that with 25% Ge gave P no preference. No measurement tested the segregation energies to the interface itself, the shifts, the offsets, any interstitial, any other dopant or host, or any other sort of junction.", "numerical_checks": "In 13 cases at such junctions, r²SCAN single points in VASP came within 0.02 eV of our DFT code's for one segregation energy each and any shift, and a finer k-mesh moved those by up to 0.02 eV. A longer search found no lower site for that energy. In eight more, with Li, Na, Cu, Br, Tl, Pb, Sc and Cd, r²SCAN in VASP came within 0.03 eV.", "limits": "This is one ordered interface at 0 K, with one dopant atom in each cell. It has no steps, dislocations, vacancies, clusters or second phases, which can dominate a real sample, and nothing tests whether so much of the dopant would dissolve.", "interface": "Calculated figures here are r²SCAN's, unless another method is named. The cell is a coherent (0001) superlattice of 23 Å of GaN and 24 Å of In₀.₂₅Ga₀.₇₅N, in the wurtzite structure, at r²SCAN's lattice constant of GaN (a = 3.183 Å). The In₀.₂₅Ga₀.₇₅N is compressed by 2.8% in the plane. The In₀.₂₅Ga₀.₇₅N is an ordered stand-in for the random alloy, in which every N has one In and three Ga neighbours. The two interfaces have opposite polarisation charges, and the doped one, in the cell's middle, has the In₀.₂₅Ga₀.₇₅N on the Ga-polar face. In the clean cell no carriers screen those charges, so an electron's energy changes by +0.24 eV/nm upwards through the GaN and by −0.24 through the In₀.₂₅Ga₀.₇₅N. These fields depend on the layers' thicknesses, and a dopant's carriers can screen them. The atoms and the period were relaxed in r²SCAN from the ideal lattice's sites. No intermixed or stepped interface was tried, and there are no dislocations.", "definitions": "The segregation energy is that of the cell with As on the lowest site found at the interface, less that with it on the lowest found in one side's interior, both in place of N. It is negative where the dopant prefers the interface, which reaches from about 4.4 Å under the boundary to 2.7 Å over it. The boundary is the height at which GaN, below, meets In₀.₂₅Ga₀.₇₅N. The energies in sites count from that lowest site at the interface. Every cell is neutral and has one dopant, so in an interior too the dopants form a sheet. Its carriers can pass to the other side, 1 to 2 nm away, so that reference isn't a bulk crystal's at a set Fermi level. The shift is the rise that the dopant gives to the bands of In₀.₂₅Ga₀.₇₅N against those of GaN, from the electrostatic potential at each side's deep atoms, followed along its slope to the boundary. Only one of the cell's two interfaces is doped. An offset is the edge of In₀.₂₅Ga₀.₇₅N less that of GaN. It wasn't tried in place of Ga or In or as an interstitial, where it may lie lower.", "warnings": ["Some of these results are doubtful; see the notes after them."], "dopant_density_in_1e14_per_cm2": 2.85, "segregation_energy_eV": {"from the interior of GaN": {"r2SCAN": -0.46, "HSE06": -0.46}, "from the interior of In₀.₂₅Ga₀.₇₅N": {"r2SCAN": -0.15, "HSE06": -0.14}}, "band_offset_shift_eV": {"r2SCAN": -0.13, "HSE06": -0.14}, "lowest_site_at_the_interface": {"relaxed_in": "r2SCAN", "place": "the first atomic layer of In₀.₂₅Ga₀.₇₅N", "sort": "in place of N", "height_over_the_boundary_A": 0.9, "neighbours": "4 Ga at 2.21 to 2.28 Å", "replaces_atom": 75}, "partition_energy_eV": {"inside In₀.₂₅Ga₀.₇₅N less inside GaN": {"r2SCAN": -0.31, "HSE06": -0.33}}, "band_offsets_eV": {"r2SCAN": {"clean": {"valence": 0.21, "conduction": -0.57}, "doped": {"valence": 0.08, "conduction": -0.7}}, "HSE06": {"clean": {"valence": 0.21, "conduction": -0.6}, "doped": {"valence": 0.07, "conduction": -0.74}}}, "at_a_lower_density_in_r2SCAN": {"dopant_density_in_1e14_per_cm2": 0.71, "segregation_energy_eV": {"from the interior of GaN": -0.58, "from the interior of In₀.₂₅Ga₀.₇₅N": -0.07}, "band_offset_shift_eV": -0.04, "neighbours_at_the_interface": "4 Ga at 2.27 to 2.29 Å"}, "sites": [{"relaxed_in": "r2SCAN", "place": "the interior of GaN", "sort": "in place of N", "height_over_the_boundary_A": -12.1, "neighbours": "4 Ga at 2.20 to 2.25 Å", "replaces_atom": 33, "counts_as_the_interface": false, "energy_eV": {"r2SCAN": 0.46, "HSE06": 0.46}}, {"relaxed_in": "r2SCAN", "place": "the sixth atomic layer of GaN", "sort": "in place of N", "height_over_the_boundary_A": -6.9, "neighbours": "4 Ga at 2.20 to 2.25 Å", "replaces_atom": 51, "counts_as_the_interface": false, "energy_eV": {"r2SCAN": 0.46}}, {"relaxed_in": "r2SCAN", "place": "the fourth atomic layer of GaN", "sort": "in place of N", "height_over_the_boundary_A": -4.3, "neighbours": "4 Ga at 2.20 to 2.25 Å", "replaces_atom": 57, "counts_as_the_interface": true, "energy_eV": {"r2SCAN": 0.44}, "band_offset_shift_eV": {"r2SCAN": -0.19}}, {"relaxed_in": "r2SCAN", "place": "the second atomic layer of GaN", "sort": "in place of N", "height_over_the_boundary_A": -1.7, "neighbours": "4 Ga at 2.20 to 2.25 Å", "replaces_atom": 65, "counts_as_the_interface": true, "energy_eV": {"r2SCAN": 0.48}, "band_offset_shift_eV": {"r2SCAN": -0.16}}, {"relaxed_in": "r2SCAN", "place": "the second atomic layer of GaN", "sort": "in place of N", "height_over_the_boundary_A": -1.7, "neighbours": "4 Ga at 2.20 to 2.26 Å", "replaces_atom": 67, "counts_as_the_interface": true, "energy_eV": {"r2SCAN": 0.35}, "band_offset_shift_eV": {"r2SCAN": -0.18}}, {"relaxed_in": "r2SCAN", "place": "the first atomic layer of In₀.₂₅Ga₀.₇₅N", "sort": "in place of N", "height_over_the_boundary_A": 0.9, "neighbours": "4 Ga at 2.21 to 2.28 Å", "replaces_atom": 75, "counts_as_the_interface": true, "energy_eV": {"r2SCAN": 0.0, "HSE06": 0.0}, "band_offset_shift_eV": {"r2SCAN": -0.13, "HSE06": -0.14}}, {"relaxed_in": "r2SCAN", "place": "the interior of In₀.₂₅Ga₀.₇₅N", "sort": "in place of N", "height_over_the_boundary_A": 11.8, "neighbours": "3 Ga at 2.20 to 2.21 Å and 1 In at 2.43 Å", "replaces_atom": 107, "counts_as_the_interface": false, "energy_eV": {"r2SCAN": 0.15, "HSE06": 0.14}}], "change_in_an_electrons_potential_energy": {"about": "In r²SCAN, with the dopant on that lowest site: the median over the other atoms in slices of 4 Å, against the deep atoms of GaN.", "height_over_the_boundary_A": [-22, -18, -14, -10, -6, -2, 2, 6, 10, 14, 18, 22], "eV": [-0.03, -0.02, -0.01, 0.0, 0.02, 0.02, -0.09, -0.07, -0.08, -0.06, -0.05, -0.04]}, "structures": {"about": "Cartesian positions in Å, both relaxed in r²SCAN. The doped one has the lowest site at the interface, and began from PET-MAD's relaxed structure. Atoms count from 1.", "cell": [[6.3656, 0.0, 0.0], [-3.1828, 5.5127, 0.0], [0.0, 0.0, 47.6252]], "boundary_z": 23.07, "clean": ["N 0.000 1.827 0.677", "N -1.602 4.600 0.676", "N 3.183 1.838 0.812", "N 1.601 4.600 0.677", "Ga 1.579 0.912 1.369", "Ga 4.786 0.912 1.369", "Ga 0.000 3.675 1.312", "Ga 3.182 3.690 1.369", "N 1.584 0.915 3.312", "N 4.781 0.915 3.312", "N 0.000 3.676 3.276", "N 3.182 3.684 3.312", "Ga 0.000 1.843 3.950", "Ga -1.588 4.592 3.950", "Ga 3.183 1.838 3.939", "Ga 1.587 4.592 3.950", "N 0.000 1.841 5.897", "N -1.589 4.593 5.897", "N 3.182 1.838 5.890", "N 1.588 4.593 5.897", "Ga 1.592 0.920 6.538", "Ga 4.773 0.920 6.538", "Ga -0.001 3.676 6.546", "Ga 3.182 3.675 6.538", "N 1.591 0.919 8.487", "N 4.774 0.919 8.487", "N -0.001 3.676 8.492", "N 3.182 3.676 8.487", "Ga 0.000 1.838 9.133", "Ga -1.593 4.595 9.133", "Ga 3.182 1.838 9.132", "Ga 1.591 4.595 9.133", "N -0.001 1.838 11.081", "N -1.592 4.595 11.081", "N 3.182 1.838 11.080", "N 1.591 4.595 11.081", "Ga 1.591 0.919 11.726", "Ga 4.773 0.919 11.726", "Ga -0.001 3.676 11.726", "Ga 3.182 3.675 11.726", "N 1.591 0.919 13.674", "N 4.773 0.919 13.674", "N -0.001 3.676 13.675", "N 3.182 3.675 13.674", "Ga -0.001 1.837 14.319", "Ga -1.593 4.595 14.319", "Ga 3.182 1.838 14.320", "Ga 1.591 4.595 14.319", "N -0.002 1.837 16.267", "N -1.594 4.595 16.267", "N 3.181 1.838 16.268", "N 1.591 4.595 16.267", "Ga 1.590 0.919 16.914", "Ga 4.772 0.919 16.914", "Ga -0.002 3.676 16.907", "Ga 3.181 3.675 16.914", "N 1.590 0.919 18.863", "N 4.772 0.919 18.864", "N -0.002 3.675 18.853", "N 3.181 3.675 18.863", "Ga -0.002 1.843 19.503", "Ga -1.589 4.592 19.503", "Ga 3.181 1.838 19.513", "Ga 1.585 4.592 19.504", "N -0.002 1.847 21.450", "N -1.586 4.589 21.450", "N 3.181 1.838 21.468", "N 1.581 4.589 21.450", "Ga 1.579 0.913 22.090", "Ga 4.782 0.913 22.090", "Ga -0.002 3.675 22.125", "Ga 3.181 3.687 22.090", "N 1.507 0.871 24.020", "N 4.854 0.871 24.020", "N -0.002 3.675 24.101", "N 3.180 3.769 24.020", "Ga -0.002 1.816 24.722", "Ga -1.612 4.604 24.722", "In 3.181 1.837 24.815", "Ga 1.608 4.604 24.722", "N -0.002 1.739 26.676", "N -1.678 4.642 26.676", "N 3.181 1.837 26.949", "N 1.674 4.642 26.676", "Ga 1.552 0.896 27.436", "Ga 4.810 0.896 27.436", "In -0.002 3.674 27.480", "Ga 3.181 3.719 27.436", "N 1.494 0.863 29.384", "N 4.869 0.863 29.384", "N -0.001 3.674 29.625", "N 3.182 3.785 29.384", "Ga -0.001 1.798 30.142", "Ga -1.627 4.613 30.142", "In 3.182 1.837 30.155", "Ga 1.625 4.613 30.143", "N -0.001 1.730 32.087", "N -1.685 4.647 32.087", "N 3.182 1.837 32.310", "N 1.684 4.647 32.087", "Ga 1.559 0.900 32.838", "Ga 4.805 0.900 32.838", "In -0.001 3.675 32.864", "Ga 3.182 3.711 32.838", "N 1.499 0.866 34.784", "N 4.866 0.866 34.784", "N 0.000 3.675 35.015", "N 3.182 3.782 34.784", "Ga 0.000 1.800 35.537", "Ga -1.625 4.613 35.536", "In 3.183 1.838 35.562", "Ga 1.624 4.613 35.536", "N 0.000 1.731 37.482", "N -1.685 4.648 37.482", "N 3.183 1.838 37.712", "N 1.684 4.648 37.482", "Ga 1.559 0.901 38.235", "Ga 4.806 0.901 38.235", "In 0.000 3.676 38.259", "Ga 3.182 3.713 38.235", "N 1.500 0.867 40.180", "N 4.865 0.867 40.180", "N 0.000 3.676 40.410", "N 3.183 3.781 40.180", "Ga 0.000 1.800 40.930", "Ga -1.625 4.614 40.930", "In 3.183 1.839 40.966", "Ga 1.625 4.614 40.930", "N 0.000 1.730 42.874", "N -1.685 4.649 42.874", "N 3.183 1.838 43.121", "N 1.685 4.649 42.874", "Ga 1.553 0.898 43.634", "Ga 4.812 0.898 43.634", "In 0.000 3.676 43.645", "Ga 3.183 3.720 43.634", "N 1.487 0.859 45.581", "N 4.878 0.859 45.581", "N 0.000 3.676 45.788", "N 3.183 3.797 45.581", "Ga 0.000 1.813 46.339", "Ga -1.613 4.607 46.339", "In 3.183 1.838 46.310", "Ga 1.613 4.607 46.339"], "doped": ["N 0.010 1.834 0.680", "N -1.591 4.607 0.680", "N 3.193 1.845 0.814", "N 1.611 4.607 0.680", "Ga 1.589 0.920 1.365", "Ga 4.796 0.920 1.365", "Ga 0.010 3.683 1.308", "Ga 3.193 3.697 1.365", "N 1.595 0.923 3.302", "N 4.791 0.923 3.302", "N 0.010 3.683 3.266", "N 3.193 3.691 3.302", "Ga 0.010 1.851 3.933", "Ga -1.577 4.600 3.933", "Ga 3.193 1.846 3.922", "Ga 1.597 4.600 3.933", "N 0.010 1.849 5.873", "N -1.579 4.601 5.873", "N 3.193 1.846 5.867", "N 1.599 4.601 5.873", "Ga 1.603 0.928 6.508", "Ga 4.783 0.928 6.508", "Ga 0.010 3.684 6.516", "Ga 3.193 3.682 6.508", "N 1.602 0.927 8.450", "N 4.784 0.927 8.450", "N 0.010 3.684 8.455", "N 3.193 3.683 8.450", "Ga 0.010 1.845 9.089", "Ga -1.582 4.603 9.089", "Ga 3.193 1.846 9.089", "Ga 1.602 4.603 9.089", "N 0.010 1.846 11.030", "N -1.581 4.602 11.030", "N 3.193 1.846 11.031", "N 1.601 4.602 11.030", "Ga 1.601 0.926 11.668", "Ga 4.785 0.926 11.668", "Ga 0.010 3.683 11.669", "Ga 3.193 3.684 11.668", "N 1.600 0.926 13.609", "N 4.786 0.926 13.610", "N 0.010 3.683 13.611", "N 3.193 3.685 13.610", "Ga 0.010 1.846 14.251", "Ga -1.581 4.602 14.251", "Ga 3.193 1.845 14.239", "Ga 1.601 4.602 14.251", "N 0.010 1.846 16.194", "N -1.581 4.601 16.194", "N 3.193 1.845 16.175", "N 1.601 4.601 16.194", "Ga 1.609 0.931 16.824", "Ga 4.776 0.931 16.823", "Ga 0.010 3.683 16.838", "Ga 3.193 3.674 16.824", "N 1.617 0.935 18.763", "N 4.768 0.936 18.762", "N 0.010 3.683 18.788", "N 3.193 3.664 18.762", "Ga 0.010 1.818 19.387", "Ga -1.605 4.615 19.387", "Ga 3.193 1.845 19.469", "Ga 1.625 4.615 19.386", "N 0.009 1.802 21.317", "N -1.618 4.622 21.317", "N 3.192 1.845 21.450", "N 1.638 4.623 21.316", "Ga 1.578 0.913 22.071", "Ga 4.806 0.913 22.071", "Ga 0.010 3.682 21.744", "Ga 3.192 3.708 22.070", "N 1.516 0.876 24.027", "N 4.869 0.877 24.026", "As 0.011 3.682 24.020", "N 3.193 3.780 24.026", "Ga 0.010 1.644 24.876", "Ga -1.755 4.700 24.876", "In 3.191 1.844 24.826", "Ga 1.776 4.702 24.876", "N 0.011 1.705 26.813", "N -1.700 4.669 26.813", "N 3.193 1.844 26.998", "N 1.723 4.670 26.812", "Ga 1.581 0.912 27.564", "Ga 4.806 0.913 27.564", "In 0.012 3.681 27.502", "Ga 3.194 3.706 27.564", "N 1.514 0.874 29.495", "N 4.873 0.874 29.495", "N 0.011 3.681 29.673", "N 3.194 3.783 29.495", "Ga 0.011 1.814 30.222", "Ga -1.606 4.615 30.222", "In 3.194 1.844 30.274", "Ga 1.628 4.615 30.222", "N 0.010 1.739 32.164", "N -1.672 4.653 32.164", "N 3.193 1.844 32.411", "N 1.693 4.653 32.164", "Ga 1.567 0.905 32.913", "Ga 4.820 0.905 32.913", "In 0.011 3.682 32.942", "Ga 3.193 3.722 32.913", "N 1.507 0.871 34.852", "N 4.879 0.870 34.852", "N 0.010 3.682 35.085", "N 3.193 3.791 34.853", "Ga 0.010 1.806 35.600", "Ga -1.614 4.619 35.601", "In 3.193 1.844 35.618", "Ga 1.635 4.619 35.601", "N 0.010 1.736 37.539", "N -1.675 4.655 37.539", "N 3.193 1.844 37.764", "N 1.695 4.655 37.539", "Ga 1.570 0.908 38.284", "Ga 4.816 0.908 38.284", "In 0.010 3.682 38.307", "Ga 3.193 3.718 38.284", "N 1.511 0.873 40.223", "N 4.875 0.873 40.223", "N 0.010 3.682 40.452", "N 3.193 3.787 40.223", "Ga 0.010 1.806 40.966", "Ga -1.614 4.620 40.966", "In 3.193 1.844 41.001", "Ga 1.635 4.620 40.966", "N 0.010 1.736 42.904", "N -1.676 4.656 42.904", "N 3.193 1.845 43.150", "N 1.696 4.656 42.904", "Ga 1.563 0.904 43.657", "Ga 4.822 0.904 43.657", "In 0.010 3.682 43.666", "Ga 3.193 3.726 43.657", "N 1.496 0.865 45.598", "N 4.889 0.865 45.598", "N 0.010 3.683 45.802", "N 3.193 3.804 45.598", "Ga 0.010 1.820 46.349", "Ga -1.603 4.614 46.349", "In 3.193 1.845 46.317", "Ga 1.623 4.614 46.349"]}, "notes_on_the_results": {"warnings": ["The clean cell has a built-in field, so its band edges are followed to the boundary, and in r²SCAN its offsets change by 0.05 eV for each Å by which that is placed differently."]}, "run_times": ["r²SCAN relaxation in our DFT code, 10 runs (144 atoms): 91 to 235 s each on 16 vCPUs (AMD EPYC).", "search of the dopant's sites with the learned potential PET-MAD (144 atoms): 215 s on 16 vCPUs (AMD EPYC).", "r²SCAN single point in our DFT code, 17 runs (144 atoms): 57 to 553 s each on 16 vCPUs (AMD EPYC).", "HSE06 single point in our DFT code, 8 runs (144 atoms): 105 to 386 s each on 32 vCPUs (AMD EPYC).", "r²SCAN relaxation in our DFT code, 4 runs (576 atoms): 253 to 1,009 s each on 32 vCPUs (AMD EPYC, Intel Xeon).", "r²SCAN single point in our DFT code, 4 runs (576 atoms): 448 to 955 s each on 60 vCPUs (AMD EPYC, Intel Xeon).", "r²SCAN band edges of a bulk crystal in our DFT code, 4 runs (4 to 16 atoms): 6 to 20 s each on 16 vCPUs (AMD EPYC).", "HSE06 band edges of a bulk crystal in our DFT code, 2 runs (4 to 16 atoms): 10 to 43 s each on 16 vCPUs (AMD EPYC)."]}